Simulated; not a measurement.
{"formula": "Pb2MnO4", "space_group": "P-42_1c", "property": "relaxed structure and ground state", "method": {"name": "rev-vdW-DF2", "program": "VASP 6.6.1", "in_general": "The crystal is relaxed with density functional theory in VASP, a plane-wave PAW code, using rev-vdW-DF2, a nonlocal van der Waals functional, with spin. DFT starts from a learned potential's guess (PET-MAD or PET-OMat) where that lies near the starting structure, and from the starting structure too where the guess goes far. A few collinear magnetic orders are tried wherever a moment survives, and the relaxation keeps the starting symmetry unless such an order lowers it. All this is at 0 K, for perfectly ordered crystals, without zero-point energy, spin–orbit coupling or a Hubbard U. VASP gives the energies, forces and stresses, and our own optimiser moves the atoms and the cell, with the stress corrected for the finite cutoff.", "caveats": ["Spin–orbit coupling, which is left out, may narrow or close this gap. In our tests on 186 insulators with lead, pooled over methods from PBE and r²SCAN to hybrids and G₀W₀, it took 0.3 eV off the gap in the median, and up to 1.4.", "This functional's exchange is a GGA's, which makes a magnetic insulator's gap far too narrow, or closes it. In our test rev-vdW-DF2 gave NiCl₂ 1.0 eV, where HSE06 gave 4.2."]}, "notes": ["This functional's exchange is a GGA's, which makes a magnetic insulator's gap far too narrow, or closes it. In our test rev-vdW-DF2 gave NiCl₂ 1.0 eV, where HSE06 gave 4.2."], "values": {"volume_Å3_per_atom": 15.25, "density_g_per_cm3": 8.3, "formation_energy_eV_per_atom": -1.517, "band_gap_eV": 1.39, "least_direct_gap_eV": 1.41, "magnetic_order": "antiferromagnetic", "net_spin_moment_μB_per_formula_unit": 0.0, "largest_atomic_spin_moment_μB": 2.33}, "structure": {"cell": {"a": 12.862, "c": 5.161}, "sites": [["Pb", "8e", 0.007, 0.3306, 0.2072], ["Pb", "8e", 0.08, 0.1223, 0.7582], ["Mn", "8e", 0.194, 0.7714, 0.7602], ["O", "8e", 0.0591, 0.7718, 0.8974], ["O", "8e", 0.0868, 0.1838, 0.34], ["O", "8e", 0.1426, 0.7216, 0.434], ["O", "8e", 0.176, 0.2585, 0.9285]], "relaxed_in": "rev-vdW-DF2", "starting_structure": "a measured one from the Crystallography Open Database", "before_relaxation": {"space_group": "P-42_1c", "cell": {"a": 12.773, "c": 5.142}, "sites": [["Pb", "8e", 0.007, 0.3308, 0.2039], ["Pb", "8e", 0.0776, 0.1221, 0.7563], ["Mn", "8e", 0.1959, 0.7719, 0.7633], ["O", "8e", 0.055, 0.772, 0.928], ["O", "8e", 0.082, 0.186, 0.38], ["O", "8e", 0.138, 0.713, 0.445], ["O", "8e", 0.165, 0.251, 0.945]]}}, "measured": ["Measured at an unlisted temperature: a = 12.773 Å and c = 5.142 Å (Teichert and Müller-Buschbaum, Zeitschrift für anorganische und allgemeine Chemie, 1991; COD 2002499). The relaxed volume is 1.8% larger. In the measured cell, the relaxed fractional coordinates put every atom within 0.22 Å of its measured place. One Pb atom's 3 nearest O in the measured crystal lie at a mean of 2.22 Å, and in the relaxed one the same atoms lie at a mean of 2.33 Å. One Mn atom's 6 nearest O in the measured crystal lie at a mean of 1.97 Å, and in the relaxed one the same atoms lie at a mean of 1.91 Å. Either the calculation or the measurement may be at fault, since published coordinates are often much less sure than the cell."], "notes_on_the_results": {"notes": ["Relaxed Pb₂MnO₄: space group P-42_1c, 56 atoms in the primitive cell, 15.25 Å³ per atom, 8.30 g/cm³", "Neighbours: Pb1 has 4 O (3 at 2.24 to 2.35 and 1 at 2.77 Å) [PbO₄, all to one side, with angles of 61 to 144°; 2 more O at 3.23 to 3.28 Å]. Pb2 has 5 O (3 at 2.30 to 2.36 and 2 at 2.73 to 2.75 Å) [2 more O at 3.04 to 3.11 Å]. Mn has 6 O at 1.87 to 1.94 Å [MnO₆ octahedron, angles 80 to 101°]. O1 has 1 Mn at 1.87 Å and 3 Pb (1 at 2.24, 1 at 2.36 and 1 at 2.73 Å). O2 has 1 Mn at 1.90 Å and 2 Pb at 2.26 and 2.30 Å. O3 and O4 have 2 Mn at 1.92 to 1.94 Å (99 to 100° apart) and 2 Pb (1 at 2.32 to 2.35 and 1 at 2.75 to 2.77 Å). The shortest Mn–Mn distance is 2.94 Å, Pb–Mn 3.27 Å and Pb–Pb 3.63 Å.", "DFT ends in this structure both from the starting structure and from a learned potential's guess.", "Formation energy: −1.517 eV per atom, from fcc Pb (space group Fm-3m), antiferromagnetic γ-Mn (space group I4/mmm, not its usual form) and O₂ molecules.", "Magnetism: antiferromagnetic, with no net moment. Spins are opposed in all of the Mn–Mn pairs at 2.94 Å. The spins form alternating (001) layers, 2.6 Å apart. The moments within atomic spheres, whose radii are about 0.4 of each atom's shortest bond and so grow with it, are Mn ±2.33, O1 ±0.03 μB. A doubled cell would be over our limit of 80 atoms, so spins that are one cell apart were parallel in every start.", "This is the lowest state found from five collinear starts. On the structure relaxed from parallel spins, rougher runs with fewer k-points give the states these energies in meV per Mn, by the share of Mn–Mn pairs that are opposed: this order (all at 2.94 Å and all at 5.99 Å), −14.4; all at 2.94 Å and none at 5.99 Å, −10.4; none at 2.94 Å and all at 5.99 Å, −6.3; parallel, 0. With each relaxed and with the full k-points, this state lies 15.6 meV per Mn below parallel spins. The list leaves out the state without moments, which lies at +1324.", "Band gap (rev-vdW-DF2): 1.39 eV, indirect, from a point near k = (0.33, 0, 0) to a point near k = (0.01, 0.01, 0.39). The least direct gap is 1.41 eV, at a point near k = (0, 0, 0.37). Spin–orbit coupling, which is left out, may narrow or close this gap. In our tests on 186 insulators with lead, pooled over methods from PBE and r²SCAN to hybrids and G₀W₀, it took 0.3 eV off the gap in the median, and up to 1.4. Here k is in the reciprocal axes of the conventional cell."]}, "run_times": {"this_calculation": ["The learned potential PET-OMat, first guess at the structure, which DFT may not use (56 atoms): 12 s on 4 vCPUs (AMD EPYC).", "VASP, rev-vdW-DF2 single point, 9 runs (56 atoms): from 4.3 min (6 k-points, light settings) to 24 min (24 k-points, spin-polarised) on 32 vCPUs, summing to 1.9 h.", "The learned potential PET-OMat, finite-difference Hessian to precondition DFT's relaxation, 3 runs (56 atoms): 14 to 22 s each on 4 vCPUs (AMD EPYC), summing to 57 s.", "VASP, rev-vdW-DF2 relaxation, 3 runs (56 atoms, spin-polarised): from 33 min (6 k-points, 4 steps) to 91 min (6 k-points, 8 steps) on 32 vCPUs, summing to 3.1 h.", "VASP, rev-vdW-DF2 single point with band energies (56 atoms, 24 k-points, bands at 122 k-points, spin-polarised): 6.7 h on 32 vCPUs (AMD EPYC).", "Together these used 375 vCPU-hours."]}}